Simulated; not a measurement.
{"material": "amorphous Sn₇₁Ge₁₅Ga₁₄ oxide", "nominal_atomic_percent": {"Ga": 4.78, "Ge": 5.12, "O": 65.87, "Sn": 24.23}, "how_its_cells_were_made": "The learned potential PET-MAD-S 1.6 cooled 6 melts of about 99 atoms (starting temperature 3300 to 3700 K) at 72 to 82 K/ps, with its pressure corrected to DFT's, to 45% of their starting temperature, and then to 300 K in a few ps. VASP, in r²SCAN+rVV10 without spin, then relaxed each glass's atoms and volume at 0 K. Springs kept the hot anions from pairing. So fast a quench leaves more disorder than a real glass has, and the composition may really crystallise or unmix.", "cell": "Number 6 of 6. One cell's values scatter about the glass's.", "atoms_in_the_cell": {"Ga": 4, "Ge": 6, "O": 66, "Sn": 24}, "structure": {"method": "A learned potential's quench, last relaxed in r²SCAN+rVV10 by our DFT code.", "cubic_cell_side_angstrom": 11.015, "positions_angstrom": {"Ga": [[6.66, 5.59, 0.67], [10.28, 1.56, 2.32], [0.17, 5.43, 4.94], [4.73, 10.23, 10.81]], "Ge": [[9.03, 9.57, 1.22], [7.6, 10.16, 9.48], [1.38, 3.82, 2.33], [10.44, 4.22, 10.74], [7.29, 3.43, 9.63], [3.59, 3.3, 8.23]], "O": [[2.75, 6.86, 8.69], [10.07, 2.03, 7.18], [3.45, 0.34, 4.43], [9.92, 5.84, 0.08], [5.04, 10.3, 6.89], [10.33, 8.31, 1.5], [7.33, 8.28, 5.51], [4.97, 4.31, 8.55], [2.39, 9.2, 6.81], [4.11, 4.22, 4.91], [0.75, 2.44, 3.29], [6.13, 2.36, 10.32], [2.28, 8.01, 1.48], [2.53, 4.53, 7.39], [10.49, 10.64, 8.06], [0.58, 4.46, 9.44], [0.96, 5.5, 1.69], [10.54, 9.19, 5.94], [8.52, 9.12, 10.59], [6.58, 3.5, 3.82], [8.29, 0.7, 9.84], [3.03, 7.4, 4.59], [7.55, 3.09, 7.93], [8.51, 1.82, 2.32], [2.75, 10.85, 8.64], [7.79, 5.25, 5.98], [1.77, 0.41, 1.78], [6.29, 7.34, 1.37], [0.43, 7.83, 8.64], [3.85, 8.7, 10.2], [6.17, 6.1, 3.86], [5.32, 1.53, 2.12], [9.05, 6.96, 7.6], [11.0, 3.24, 1.14], [1.43, 9.58, 3.61], [3.75, 2.02, 7.11], [5.58, 4.18, 1.34], [4.7, 9.57, 1.54], [10.66, 4.82, 6.64], [7.96, 9.63, 7.83], [3.9, 6.15, 2.35], [9.99, 4.91, 3.61], [3.07, 3.41, 1.91], [5.94, 10.41, 9.59], [1.72, 4.81, 4.01], [3.82, 0.73, 0.15], [3.11, 2.76, 9.88], [6.08, 0.71, 4.58], [8.09, 5.15, 1.84], [1.36, 0.62, 5.89], [1.34, 9.9, 10.53], [5.58, 9.28, 4.05], [4.93, 6.5, 6.77], [10.25, 10.86, 1.28], [0.36, 7.14, 3.95], [8.85, 3.06, 4.93], [0.45, 1.77, 10.05], [7.77, 9.63, 2.4], [7.22, 5.1, 10.03], [4.69, 6.07, 10.77], [8.65, 7.08, 3.47], [9.17, 3.17, 9.98], [6.39, 7.39, 8.68], [8.32, 0.3, 5.57], [1.38, 6.53, 6.25], [10.52, 0.46, 3.99]], "Sn": [[6.88, 7.95, 3.28], [4.92, 4.54, 3.18], [0.99, 5.81, 8.11], [9.88, 6.28, 2.03], [6.64, 10.15, 5.82], [8.98, 3.74, 6.76], [2.23, 8.86, 8.91], [4.9, 10.92, 3.09], [3.28, 0.14, 6.64], [1.57, 0.63, 3.83], [0.99, 9.59, 1.51], [9.82, 8.71, 7.8], [2.08, 6.63, 2.95], [3.35, 5.75, 5.82], [4.75, 6.29, 8.82], [10.32, 0.29, 6.0], [2.09, 0.84, 10.26], [7.95, 5.0, 3.91], [9.9, 1.35, 9.05], [4.58, 2.61, 0.56], [7.62, 1.78, 4.04], [1.32, 8.44, 5.28], [7.14, 6.9, 6.94], [4.27, 7.6, 0.94]]}}, "density": {"method": "The volume that VASP's r²SCAN+rVV10 gave after the learned potential's quench.", "known_error": "It was 4% from the measured density (root mean square) in 45 oxide glasses and dense films.", "g_per_cm3": 5.74}, "thermal_conductivity": {"method": "Calculated by the harmonic theory of Allen and Feldman, in r²SCAN+rVV10 without spin, by our plane-wave PAW DFT code. That relaxed the cell's atoms again at its volume, to 0.003 eV/Å, and found its force constants by perturbation theory, at 500 eV and Γ. They were interpolated to 4×4×4 wavevectors, with the long-ranged forces of the Born charges. A mode's diffusivity sums its couplings to the others by the heat flux, and we gave that sum's delta function a Gaussian's standard deviation of 1.1 meV, which is four spacings of the lower half of the modes. The modes have Bose–Einstein statistics, and the structure is frozen at every temperature. Anharmonicity, the long free paths of sound waves, any electrons' heat and a film's interfaces are left out.", "known_error": "It usually reads low, and it failed its check on films. For about 55 bulk oxide glasses at room temperature, it gave a median 0.8 of the measured value, and 0.65 to 1.1 for eight in ten. About a quarter of those were measured as diffusivities, which we multiplied by our own heat capacities. For 19 oxide and nitride films the median was 0.8 too, but that range was 0.5 to 1.6, and it predicted the changes between one laboratory's films no better than assuming none. In–Zn and In–Ga–Zn oxides read 0.45 to 0.75, and no oxide of Hf or Zr could be checked. Other temperatures are nearly unchecked, and the cold values can be much lower still, as Si₃N₄'s was at 100 K.", "at_300_k_w_per_m_k": 0.678, "along_x_y_and_z_at_300_k_w_per_m_k": [0.685, 0.7, 0.648], "by_temperature_w_per_m_k": {"100 K": 0.384, "150 K": 0.502, "200 K": 0.582, "250 K": 0.638, "300 K": 0.678, "400 K": 0.728, "500 K": 0.756, "600 K": 0.772}}, "dielectric_response": {"method": "Perturbation theory in r²SCAN+rVV10 by our DFT code, on a shifted 2×2×2 mesh, with the ions' part from the harmonic modes at Γ. One soft mode can dominate that part in a cell.", "known_error": "These weren't themselves checked against measurements. In 356 oxide cells both constants were a median 2% above those of a method in VASP, whose static constant erred by about 25% against measured oxides. That one was 1.6 to 1.8 times too high for five of nine films with much La or Zr, and only 0.4 to 0.6 of the four highest measured constants, those of Nb₂O₅, SrTa₂O₆, LaLuO₃ and a bismuth borate.", "electronic_dielectric_constant": 3.88, "static_dielectric_constant": 13.3, "mean_born_charges_e": {"Ga": 3.01, "Ge": 3.58, "O": -1.97, "Sn": 4.02}}, "run_times": ["r²SCAN+rVV10 relaxation, perturbation theory with a field and Allen–Feldman sums in our DFT code (100 atoms): 579 s on 16 vCPUs (AMD EPYC)."]}